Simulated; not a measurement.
{"formula": "Ce6Os2Pb", "space_group": "C2/m", "property": "Bader charges", "method": {"name": "r²SCAN, with Bader's analysis of the density", "program": "our DFT code", "known_error": "In our tests on over 100 crystals, our DFT code's and VASP's mean charges of an element differed by 0.01 e in the median, and by about 0.3 e at most, in perchlorates, where our DFT code's match a calculation with all the electrons."}, "notes": ["Sites are numbered by element in the order of the structure's list, and are given only where an element's atoms differ by 0.05 e or more.", "A Bader charge is not an oxidation state: in a salt it's usually smaller, and in an alloy it also counts how the atoms share the space.", "Our own script averages the atoms' charges, and gives any maximum of the density on a bond between two like atoms of a non-metal or metalloid to those atoms.", "Electrons between the atoms, as in an electride, count as an atom's unless the density has a maximum there.", "The values leave out spin–orbit coupling.", "The remaining notes are on the crystal's structure and ground state.", "r²SCAN leaves the 4f electron of trivalent Ce at the Fermi level, which can make an insulator a metal. A partly filled 4f shell has several states in r²SCAN, and a calculation can end in one that is up to 0.1 eV per atom above the lowest.", "r²SCAN can give a metal moments that are too large, or that the real one lacks, and can choose the wrong order."], "caution": "The crystal's structure or ground state is in some doubt; see the notes after the results.", "structure": {"cell": {"a": 10.565, "b": 4.919, "c": 9.006, "beta": 93.94}, "sites": [["Ce", "4i", 0.0625, 0, 0.3714], ["Ce", "4i", 0.2964, 0, 0.8854], ["Ce", "4i", 0.3971, 0, 0.3322], ["Os", "4i", 0.2655, 0, 0.6134], ["Pb", "2a", 0, 0, 0]], "relaxed_in": "r²SCAN", "starting_structure": "a calculated one from the Alexandria database"}, "values": {"mean_charges_e": {"Ce": 0.82, "Os": -1.65, "Pb": -1.63}, "charges_of_unlike_sites_e": {"Ce1": 0.73, "Ce2": 0.81, "Ce3": 0.93}, "mean_basin_volumes_Å3": {"Ce": 23.5, "Os": 25.7, "Pb": 41.1}}, "ground_state": {"method": "r²SCAN", "program": "our DFT code", "energy_above_hull_meV_per_atom": 20, "magnetic_order": "ferromagnetic", "kind_of_order_is_decided_in_this_method": false}, "notes_on_the_results": {"notes": ["The remaining notes are on the crystal's structure and ground state.", "The magnetic order is undecided, since the lowest states are too close to rank with confidence."]}, "run_times": {"this_property": ["Our DFT code, r²SCAN single point with Bader charges (9 atoms, 480 k-points, spin-polarised): 4.9 min on 16 vCPUs (Intel Xeon)."]}}